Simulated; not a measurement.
{"formula": "TlGaMo2O8", "space_group": "P-3m1", "property": "spin–orbit splittings at the band edges", "method": {"name": "r²SCAN with spin–orbit coupling", "program": "dft", "known_error": "In our tests on 11 semiconductors with no atom heavier than tellurium, r²SCAN's split-off energies were typically 5% under the measured ones (in Carrier and Wei, arXiv:cond-mat/0403409), while its gaps are usually too narrow, and its spin splittings have had only one test against measurement (Sakano et al., arXiv:1205.3005)."}, "notes": ["The bands, and so the gap, were made self-consistent with spin–orbit coupling, with no atom moved.", "The crystal has an inversion, which with time reversal keeps every level twofold, so no band's spins are split.", "Coordinates of k are in the reciprocal axes of the conventional cell.", "The remaining notes are on the crystal's structure and ground state.", "In a wide-gap oxide of Ti, V, Nb, Ta, Mo or W, the gap in r²SCAN is typically 0 to 15% below the measured edge of absorption, by our tests."], "values": {"r²SCAN_gap_without_the_coupling_eV": 4.4, "r²SCAN_gap_with_the_coupling_eV": 4.39, "valence_top_at": "A", "conduction_bottom_at": "near k = (0.46, 0, 0.38)", "valence_spin_splitting_meV": 0, "valence_spin_splitting_coefficient_α_eV_Å": 0, "conduction_spin_splitting_meV": 0, "conduction_spin_splitting_coefficient_α_eV_Å": 0}, "structure": {"cell": {"a": 5.651, "c": 7.361}, "sites": [["Tl", "1a", 0, 0, 0], ["Ga", "1b", 0, 0, 0.5], ["Mo", "2d", "1/3", "2/3", 0.2677], ["O", "2d", "1/3", "2/3", 0.0338], ["O", "6i", 0.1606, 0.8394, 0.3426]], "relaxed_in": "r²SCAN", "starting_structure": "a calculated one from the Open Quantum Materials Database"}, "ground_state": {"method": "r²SCAN", "program": "dft", "energy_above_hull_meV_per_atom": 6, "magnetic_order": "none"}, "notes_on_the_results": {"notes": ["Without the coupling, neither edge is a threefold level that lies clear of the other bands, so no split-off energy is given."]}, "run_times": {"this_property": ["r²SCAN+SOC single point with band energies (12 atoms, 48 k-points, with a search for the band edges over many further k-points): 6 s on 16 vCPUs (AMD EPYC)."]}}